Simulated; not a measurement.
{"formula": "LaCuSe2", "space_group": "P2_1/c", "property": "point defect", "of": {"defect": "interstitial H"}, "method": {"name": "r²SCAN supercell at one k-point, searched from several starting structures in PBEsol, corrected for its size, and set against HSE06's band edges", "program": "VASP 6.6.1, with our DFT code for the band edges and the permittivity, and pydefect 0.10.1 for the correction", "known_error": "Hydrogen's levels were 0.07 eV from measured ones on average in eight semiconductors; formation energies were 0.5 eV off for Schottky and Frenkel pairs, nearly all in halides, and a like calculation of neutral oxygen vacancies was 0.8 eV off."}, "notes": ["Charges from +1 to −1 were calculated, in a supercell of 48 atoms whose images lie 10.2 Å apart. There, at one mean-value k-point, away from Γ, VASP relaxed 13 defect structures with PBEsol, and then, with r²SCAN, the best at each charge that the defect held. A relaxation stops, often at its first step in the second functional, once it is predicted to gain under 4 meV more in the first or 8 meV in the second, and that gain is counted. One that runs out of steps may have up to 50 meV left. The size correction (after Kumagai and Oba) uses a static permittivity of 17 to 21 by axis.", "H₂ is taken as no richer than at 1000 K and 1 bar, and all else is at 0 K.", "The remaining notes are on the crystal's structure and ground state.", "r²SCAN puts Cu's and Ag's filled d levels too high, so such a compound's gap is typically 0.6 to 1.1 eV too narrow, and can close."], "caution": "Some of these results are doubtful; see the notes after them.", "values": {"host_band_gap_eV": 1.72, "stable_charges": [1, 0, -1], "transition_levels": [{"charges": "+1/0", "above_valence_band_eV": 0.61, "below_conduction_band_eV": 1.12}, {"charges": "0/-1", "above_valence_band_eV": 0.74, "below_conduction_band_eV": 0.98}], "formation_energy_with_fermi_level_at_valence_band_top_eV": {"+1": 1.05, "0": 1.66, "-1": 2.4}, "formation_energy_with_fermi_level_in_mid_gap_eV": 1.54, "growth_for_these_energies": {"favours_the_defect": "most", "chemical_potentials_from_elements_at_0_K_eV": {"H": -0.71}, "in_equilibrium_with": ["H₂ gas at 1000 K and 1 bar"]}, "unpaired_electrons": {"+1": 0, "0": 1, "-1": 0}, "capture_of_a_carrier": {"charge_before": 0, "captures": "electron", "zero_phonon_line_eV": 0.98, "relaxation_energy_eV": 0.27, "mean_phonon_energy_meV": 51, "huang_rhys_factor": null, "classical_barrier_to_nonradiative_capture_eV": 0.47, "emission_peak_if_radiative_eV": 0.71, "emission_width_at_300_K_eV": 0.32}}, "structure": {"cell": {"a": 6.853, "b": 7.596, "c": 7.24, "beta": 97.26}, "sites": [["La", "4e", 0.191, 0.0503, 0.2999], ["Cu", "4e", 0.4314, 0.6571, 0.452], ["Se", "4e", 0.0901, 0.7249, 0.4985], ["Se", "4e", 0.4088, 0.1144, 0.7229]], "relaxed_in": "r²SCAN", "starting_structure": "a measured one from the Crystallography Open Database"}, "ground_state": {"method": "r²SCAN", "program": "our DFT code", "energy_above_hull_meV_per_atom": 0, "magnetic_order": "none"}, "notes_on_the_results": {"notes": ["Aligned by the mean electrostatic potential, HSE06's valence-band top lies 0.42 eV below r²SCAN's, and its conduction-band bottom 0.09 eV above r²SCAN's, whose gap is 1.21 eV with the supercell's settings. Unless it is said below, a deep level stays put while those edges move, so its depth changes by that edge's shift.", "At a charge of +1, it has 1 Se at 1.54 Å. At a charge of 0, with one unpaired electron and 58% of the atoms' spin on two Cu and two Se, it has 2 Cu at 1.60 to 1.66 Å and 1 La at 2.36 Å. At a charge of −1, it has 2 Cu at 1.61 to 1.69 Å and 1 La at 2.33 Å.", "At a charge of 0 the defect can capture an electron from the conduction-band bottom, which frees 0.98 eV. The atoms then move, by 3.3 amu^½ Å in mass-weighted distance, and give 0.27 eV to phonons, so the emission peaks at 0.71 eV. Of that relaxation, 0.09 eV is the correction for the cell's size, mostly for the ions' polarisation beyond it. The motion and its forces are only those within the cell. By the forces that set off that motion, the phonons' mean energy is 51 meV, and so the Huang–Rhys factor is 5.2. That makes the band 0.28 eV wide at half its height in the cold, and 0.32 eV at 300 K. The two states' parabolas cross 0.47 eV up, which is the classical barrier to capture without light. Any error in HSE06's gap passes into these energies. Stiff modes rule the phonons' mean energy, and far softer ones the atoms' motion, so that Huang–Rhys factor can't be trusted. In our tests in GaN, this method's emission peaks were 0.15 to 0.9 eV too low.", "Much of the conduction-band bottom lies on La, whose 4f levels r²SCAN misplaces, so the defect's levels are less sure than usual.", "The charge 0 is stable by only 0.07 eV, which is within this method's error, so it may not be stable at all. Only its likeliest places were calculated, so a lower one may have been missed. Only the nearest neighbours are listed, so longer bonds may be left out."]}, "run_times": {"this_property": ["Our DFT code, r²SCAN single point (16 atoms, 36 k-points): 19 s on 4 vCPUs (AMD EPYC).", "Our DFT code, HSE06 single point with band energies (16 atoms, 40 k-points, bands at 1 k-point): 4.7 min on 16 vCPUs (AMD EPYC).", "Our DFT code, r²SCAN single point with band energies (16 atoms, 60 k-points, bands at 4 k-points): 26 s on 4 vCPUs (AMD EPYC).", "Our DFT code, r²SCAN DFPT Γ-point phonons, permittivity and Born charges with their ground state (16 atoms, 60 k-points, further k-points of its own for the field's response): 4.2 min on 16 vCPUs (AMD EPYC).", "pydefect, finite-size charge corrections, 23 runs: 1 to 4 s each on 4 vCPUs, summing to 54 s.", "Its runs, timed or not, include those on the perfect crystal, and any on an element, but not those behind its hull of competing phases."]}}